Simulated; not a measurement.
{"formula": "Zr2AlSi", "space_group": "Amm2", "property": "plasma frequency and Fermi velocity", "method": {"name": "r²SCAN", "program": "The DFT code and BoltzTraP2 26.3.1", "known_error": "In our tests on 28 metals, its plasma frequencies missed the measured ones by 13% in the median and were mostly too high, most of all in the magnets Fe and FeSn, at 1.7 and 2.6 times the measured."}, "notes": ["BoltzTraP2 interpolated the bands from 475 irreducible k-points. The sums over the Fermi surface are at 300 K, without spin–orbit coupling. The plasma frequency is Drude's, unscreened. All electrons are taken to have one mean free path λ, which isn't calculated. Correlations that make electrons heavier are left out."], "values": {"plasma_frequency_eV": 3.8, "rms_fermi_velocity_1e5_m_per_s": 4.68, "resistivity_times_mean_free_path_1e-16_ohm_m2": 16.6, "lowest_plasma_frequency_eV": 3.19, "highest_plasma_frequency_eV": 4.68, "resistivity_times_mean_free_path_along_best_axis_1e-16_ohm_m2": 10.8, "resistivity_times_mean_free_path_along_worst_axis_1e-16_ohm_m2": 23.7}, "structure": {"cell": {"a": 3.846, "b": 3.835, "c": 10.187}, "sites": [["Zr", "2a", 0, 0, 0], ["Zr", "2b", 0.5, 0, 0.2903], ["Al", "2a", 0, 0, 0.7229], ["Si", "2b", 0.5, 0, 0.5666]], "relaxed_in": "r²SCAN", "starting_structure": "a calculated one from the Materials Project"}, "ground_state": {"method": "r²SCAN", "program": "dft", "energy_above_hull_meV_per_atom": 25, "magnetic_order": "none"}, "notes_on_the_results": {"notes": ["The plasma frequency is 4.68 eV along a, 3.34 along b and 3.19 along c, with a root mean square of 3.80. On their own k-mesh, these sums have 0.47 states per eV and atom at the Fermi level.", "The resistivity times λ is 10.8 × 10⁻¹⁶ Ω m² along a, 21.7 along b and 23.7 along c, with a harmonic mean of 16.6."]}, "run_times": {"this_property": ["r²SCAN single point with band energies, 3 runs (4 atoms, 560 k-points): from 14 s (bands at 170 k-points) to 20 s (bands at 320 k-points) on 4 vCPUs (AMD EPYC), summing to 49 s.", "BoltzTraP2, band interpolation and Boltzmann transport, 2 runs (4 atoms, 3 bands): 4 s (170 irreducible k-points) and 4 s (475 irreducible k-points) on 4 vCPUs.", "Together these used 3.8 vCPU-minutes."]}}